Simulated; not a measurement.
{"formula": "ScMgZr6", "space_group": "Amm2", "property": "electric field gradients and quadrupole couplings", "method": {"name": "r²SCAN", "program": "dft", "known_error": "In our tests on 74 crystals, 83 quadrupole couplings of various elements lay typically 10% from the measured ones, and within 25% four times in five, though small ones can be far off."}, "notes": ["The gradients are for atoms at rest. Vzz is the tensor's principal value of largest size. A coupling is the size of eQVzz/h, for the isotope's tabulated quadrupole moment Q (Stone, IAEA, INDC(NDS)-0833, 2021). A site's number counts its element's sites in the structure's order."], "caution": "Some of these results are doubtful; see the notes after them.", "structure": {"cell": {"a": 5.097, "b": 6.517, "c": 11.235}, "sites": [["Sc", "2a", 0, 0, 0], ["Mg", "2b", 0.5, 0, 0.1661], ["Zr", "2a", 0, 0, 0.4994], ["Zr", "2b", 0.5, 0, 0.6627], ["Zr", "4d", 0, 0.2471, 0.7485], ["Zr", "4e", 0.5, 0.2419, 0.4173]], "relaxed_in": "r²SCAN", "starting_structure": "a calculated one from the Alexandria database"}, "values": {"sites": {"Sc": {"Vzz_1e21_V_per_m2": 2.52, "asymmetry": 0.49, "Vzz_axis": "along a", "isotope": "45Sc", "quadrupole_coupling_size_MHz": 13.4, "highest_NQR_line_MHz": 2.81}, "Mg": {"Vzz_1e21_V_per_m2": 0.87, "asymmetry": 0.24, "isotope": "25Mg", "quadrupole_coupling_size_MHz": 4.18, "highest_NQR_line_MHz": 1.24}, "Zr1": {"Vzz_1e21_V_per_m2": 4.6, "asymmetry": 0.57, "isotope": "91Zr", "quadrupole_coupling_size_MHz": 19.6, "highest_NQR_line_MHz": 5.57}, "Zr2": {"Vzz_1e21_V_per_m2": -4.47, "asymmetry": 0.79, "isotope": "91Zr", "quadrupole_coupling_size_MHz": 19.0, "highest_NQR_line_MHz": 5.21}, "Zr3": {"Vzz_1e21_V_per_m2": 5.24, "asymmetry": 0.88, "isotope": "91Zr", "quadrupole_coupling_size_MHz": 22.3, "highest_NQR_line_MHz": 6.02}, "Zr4": {"Vzz_1e21_V_per_m2": -5.3, "asymmetry": 0.85, "isotope": "91Zr", "quadrupole_coupling_size_MHz": 22.6, "highest_NQR_line_MHz": 6.12}}}, "ground_state": {"method": "r²SCAN", "program": "dft", "energy_above_hull_meV_per_atom": 72, "magnetic_order": "none"}, "notes_on_the_results": {"notes": ["At Mg, Zr1, Zr2, Zr3 and Zr4, a coarser mesh of k-points may change the gradient by up to a quarter, or by 0.04 × 10²¹ V/m² where it is small.", "Where the asymmetry is near 1, Vzz's sign and axis say little."]}, "run_times": {"this_property": ["r²SCAN single point with electric field gradients, 2 runs (8 atoms): 18 s (960 k-points) and 27 s (2,048 k-points) on 16 vCPUs (AMD EPYC)."]}}